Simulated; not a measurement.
{"formula": "Ti2Cu2AuZn2", "space_group": "R-3m", "property": "magnetic ground state among collinear orders", "method": {"name": "r²SCAN", "program": "dft", "known_error": "On metals with no moment on V to Ni or in an f shell in our tests, it told rightly whether a magnet has a net moment or is an antiferromagnet in 4 of 7, gave moments to 7 of 18 that have no magnetic order, and made weak magnets' moments several times too large. Its competing phases and elements may have used any of our builds. Put on one zero, their energies agreed within 0.13 meV per atom in nine of ten, but about one magnetic run in fifty ended in another state."}, "notes": ["The moments are spins alone, and a site's is that within a sphere whose radius is about 0.4 of its atom's shortest bond.", "The values with spin–orbit coupling rest on a further run, with no atom moved and the spins started along c. All the others leave it out.", "r²SCAN can give a metal moments that are too large, or that the real one lacks, and can choose the wrong order."], "caution": "Some of these results are doubtful; see the notes after them.", "structure": {"cell": {"a": 4.3, "c": 18.699}, "sites": [["Ti", "6c", 0, 0, 0.4332], ["Cu", "6c", 0, 0, 0.1536], ["Au", "3a", 0, 0, 0], ["Zn", "6c", 0, 0, 0.286]], "relaxed_in": "r²SCAN", "starting_structure": "a calculated one from the Alexandria database"}, "values": {"magnetic_order": "antiferromagnetic", "kind_of_order_is_decided_in_this_method": true, "net_moment_μB_per_formula_unit": 0.0, "site_moments_μB": {"Ti": [0.63, -0.63]}, "with_spin_orbit": {"sizes_of_spin_moments_μB": {"Ti": 0.63}}, "without_it_on_the_same_k_points": {"sizes_of_spin_moments_μB": {"Ti": 0.63}}, "list_of_orders": [{"order": "the ground state's order (spins opposed in 2/3 of the Ti–Ti pairs at 4.30 Å and 1/3 at 4.48 Å)", "energy_meV_per_magnetic_atom": -13.0}, {"order": "spins opposed in 2/3 of the Ti–Ti pairs at 4.30 Å and 2/3 at 4.48 Å", "energy_meV_per_magnetic_atom": -10.9}, {"order": "spins opposed in none of the Ti–Ti pairs at 4.30 Å and all at 4.48 Å", "energy_meV_per_magnetic_atom": -4.9}, {"order": "parallel spins (0.5 μB on Ti)", "energy_meV_per_magnetic_atom": 0}]}, "ground_state": {"method": "r²SCAN", "program": "dft", "energy_above_hull_meV_per_atom": 84}, "notes_on_the_results": {"notes": ["By their coarse meshes of k-points, the list's energies can be several meV off.", "Spins are parallel out to 2.50 Å, and opposed in 2/3 of the Ti–Ti pairs at 4.30 Å and in 1/3 at 4.48 Å. The spins form alternating (101) layers, 3.7 Å apart.", "This is the lowest state found from nine collinear starts. The list's distances and energies, per Ti, are from rougher runs with fewer k-points, on the structure relaxed from parallel spins. With the two compared states relaxed and with the full k-points, this state lies 9.9 meV per Ti below parallel spins. The list leaves out the state without moments, which lies at +108.", "In its magnetic order, a distortion strains the crystal by up to 0.3%, which is averaged out in the structure that is given."]}}